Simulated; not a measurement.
{"formula": "Hf3ZrRh2", "space_group": "P4/mmm", "property": "Bader charges", "method": {"name": "r²SCAN, with Bader's analysis of the density", "program": "our DFT code", "known_error": "In our tests on over 100 crystals, our DFT code's and VASP's mean charges of an element differed by 0.01 e in the median, and by about 0.3 e at most, in perchlorates, where our DFT code's match a calculation with all the electrons."}, "notes": ["Sites are numbered by element in the order of the structure's list, and are given only where an element's atoms differ by 0.05 e or more.", "A Bader charge is not an oxidation state: in a salt it's usually smaller, and in an alloy it also counts how the atoms share the space.", "Our own script averages the atoms' charges, and gives any maximum of the density on a bond between two like atoms of a non-metal or metalloid to those atoms.", "Electrons between the atoms, as in an electride, count as an atom's unless the density has a maximum there.", "The values leave out spin–orbit coupling."], "values": {"mean_charges_e": {"Hf": 0.97, "Zr": 0.44, "Rh": -1.67}, "charges_of_unlike_sites_e": {"Hf1": 1.63, "Hf2": 0.64}, "mean_basin_volumes_Å3": {"Hf": 16.8, "Zr": 19.5, "Rh": 21.7}}, "structure": {"cell": {"a": 3.283, "c": 10.529}, "sites": [["Hf", "1a", 0, 0, 0], ["Hf", "2g", 0, 0, 0.3035], ["Zr", "1d", 0.5, 0.5, 0.5], ["Rh", "2h", 0.5, 0.5, 0.1475]], "relaxed_in": "r²SCAN", "starting_structure": "a calculated one from the Alexandria database"}, "ground_state": {"method": "r²SCAN", "program": "our DFT code", "energy_above_hull_meV_per_atom": 29, "magnetic_order": "none"}, "notes_on_the_results": {"notes": ["The remaining notes are on the crystal's structure and ground state.", "Another structure of this formula, one from OQMD in space group P4mm, lies 18 meV per atom below the crystal."]}, "run_times": {"this_property": ["Our DFT code, r²SCAN single point with Bader charges (6 atoms, 768 k-points): 22 s on 4 vCPUs (AMD EPYC)."]}}